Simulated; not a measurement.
{"formula": "ZnGe14Si17", "space_group": "Pm", "property": "plasma frequency and Fermi velocity", "method": {"name": "r²SCAN", "program": "The DFT code and BoltzTraP2 26.3.1", "known_error": "In our tests on 28 metals, its plasma frequencies missed the measured ones by 13% in the median and were mostly too high, most of all in the magnets Fe and FeSn, at 1.7 and 2.6 times the measured."}, "notes": ["BoltzTraP2 interpolated the bands from 1664 irreducible k-points. The sums over the Fermi surface are at 300 K, without spin–orbit coupling. The plasma frequency is Drude's, unscreened. All electrons are taken to have one mean free path λ, which isn't calculated. Correlations that make electrons heavier are left out."], "structure": {"cell": {"a": 5.552, "b": 3.902, "c": 31.428, "beta": 90.04}, "sites": [["Zn", "1a", -0.0014, 0, -0.0004], ["Ge", "1a", 0.0101, 0, 0.8734], ["Ge", "1a", 0.0188, 0, 0.1267], ["Ge", "1a", 0.0219, 0, 0.3772], ["Ge", "1a", 0.7725, 0, 0.3127], ["Ge", "1a", 0.774, 0, 0.5631], ["Ge", "1b", 0.2617, 0.5, 0.2489], ["Ge", "1b", 0.2628, 0.5, 0.4989], ["Ge", "1b", 0.2639, 0.5, 0.7474], ["Ge", "1b", 0.2719, 0.5, 0.8749], ["Ge", "1b", 0.2768, 0.5, 0.9995], ["Ge", "1b", 0.5111, 0.5, 0.3134], ["Ge", "1b", 0.5116, 0.5, 0.5634], ["Ge", "1b", 0.5246, 0.5, 0.0644], ["Ge", "1b", 0.5226, 0.5, 0.8108], ["Si", "1a", 0.0118, 0, 0.7477], ["Si", "1a", 0.0107, 0, 0.2491], ["Si", "1a", 0.0119, 0, 0.4994], ["Si", "1a", 0.0213, 0, 0.6261], ["Si", "1a", 0.7643, 0, 0.9359], ["Si", "1a", 0.7617, 0, 0.1886], ["Si", "1a", 0.7633, 0, 0.4386], ["Si", "1a", 0.7649, 0, 0.6863], ["Si", "1a", 0.7733, 0, 0.0639], ["Si", "1a", 0.7732, 0, 0.8095], ["Si", "1b", 0.2643, 0.5, 0.626], ["Si", "1b", 0.2695, 0.5, 0.1266], ["Si", "1b", 0.2727, 0.5, 0.3769], ["Si", "1b", 0.5199, 0.5, 0.1872], ["Si", "1b", 0.5211, 0.5, 0.6858], ["Si", "1b", 0.5216, 0.5, 0.4375], ["Si", "1b", 0.5272, 0.5, 0.937]], "relaxed_in": "r²SCAN", "starting_structure": "a calculated one from the Open Quantum Materials Database"}, "values": {"plasma_frequency_eV": 1.56, "rms_fermi_velocity_1e5_m_per_s": 3.92, "resistivity_times_mean_free_path_1e-16_ohm_m2": 86.6, "lowest_plasma_frequency_eV": 0.45, "highest_plasma_frequency_eV": 2.26, "resistivity_times_mean_free_path_along_best_axis_1e-16_ohm_m2": 45.9, "resistivity_times_mean_free_path_along_worst_axis_1e-16_ohm_m2": 875}, "ground_state": {"method": "r²SCAN", "program": "dft", "energy_above_hull_meV_per_atom": 52, "magnetic_order": "none"}, "notes_on_the_results": {"notes": ["The plasma frequency is 2.26 eV along b, 1.40 along a and 0.45 along c, with a root mean square of 1.56. On their own k-mesh, these sums have 0.13 states per eV and atom at the Fermi level.", "The resistivity times λ is 45.9 × 10⁻¹⁶ Ω m² along b, 85.6 along a and 875 along c, with a harmonic mean of 86.6."]}, "run_times": {"this_property": ["r²SCAN single point with band energies, 10 runs (32 atoms, 60 k-points): from 40 s (bands at 35 k-points) to 4.2 min (bands at 832 k-points) on 16 vCPUs (AMD EPYC), summing to 29 min.", "BoltzTraP2, band interpolation and Boltzmann transport, 5 runs (32 atoms, 9 bands): from 2 s (35 irreducible k-points) to 16 s (1,664 irreducible k-points) on 4 vCPUs (AMD EPYC), summing to 26 s.", "Together these used 7.7 vCPU-hours."]}}